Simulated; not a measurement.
{"formula": "Ni2MnSn", "space_group": "Fm-3m", "property": "a structure, formation energy and energy above competing phases from up to four learned potentials", "method": {"name": "a look by learned potentials, starting from the crystal as relaxed in r²SCAN", "program": "UPET 0.3.1; MACE 0.3.16; ASE 3.30", "run_in": "the learned potential PET-OMATPES", "as_run": ["Learned potentials relaxed the crystal again, with its symmetry kept, so the structure and all values here come from their relaxations and not from DFT's. They give no moments and no gap. This is PET-OMATPES's structure."], "in_general": "Up to four learned potentials, and not DFT, relax the crystal, its elements and its likeliest competing phases: PET-MAD 1.6 and PET-OMATPES, which learned r²SCAN, and PET-OMat and MACE-MPA-0, which learned PBE. The first that suits it gives the values. None has dispersion or tells magnetic orders apart. For nine in ten dense, nonmagnetic crystals, volume was within 1% of r²SCAN's, and energy above competing phases within 25 meV per atom. ASE relaxes each structure, and our own scripts compare their energies. A gas is taken as a solid, with a fixed correction to r²SCAN's gas in the potentials that learned that functional.", "caveats": ["In our tests against r²SCAN, PET-OMATPES's formation energies were typically 0.05 eV too low for each Mn (with a scatter of 0.07)."]}, "notes": ["potential | learned from | space group | volume (Å³ per atom) | formation energy (eV per atom) | height above the lowest mixture (meV per atom)", "In our tests against r²SCAN, PET-OMATPES's formation energies were typically 0.05 eV too low for each Mn (with a scatter of 0.07).", "Fixed settings of the potentials' relaxations of a crystal and its competing phases, unless a run says otherwise: BFGS moves the atoms and the cell together, in steps of up to 0.15 Å, until the forces are under 0.003 eV/Å or ten energies in a row lie within 0.04 meV per atom. It stops after 300 steps, or fewer in a cell of over 20 atoms, and has then settled only if its energy moved by under 2 meV per atom in the last fifth of those steps."], "caution": "Some of these results are doubtful; see the notes after them.", "values": {"volume_in_a_learned_potential_at_its_own_relaxed_structure_in_Å³_per_atom": 13.66, "formation_energy_in_a_learned_potential_at_its_own_relaxed_structures_in_eV_per_atom": -0.278, "energy_above_competing_phases_in_a_learned_potential_at_its_own_relaxed_structures_in_meV_per_atom": 10}, "structure": {"cell": {"a": 6.019}, "sites": [["Ni", "8c", 0.25, 0.25, 0.25], ["Mn", "4a", 0, 0, 0], ["Sn", "4b", 0.5, 0.5, 0.5]], "relaxed_in": "r²SCAN", "starting_structure": "a measured one from the Crystallography Open Database"}, "notes_on_the_results": {"notes": ["Learned potentials relaxed the crystal again, with its symmetry kept, so the structure and all values here come from their relaxations and not from DFT's. They give no moments and no gap. This is PET-OMATPES's structure.", "Relaxed Ni₂MnSn: space group Fm-3m, 4 atoms in the primitive cell, 13.66 Å³ per atom, 8.84 g/cm³", "{\"group\": \"Fm-3m\", \"cell\": {\"a\": 6.024}, \"sites\": [[\"Ni\", \"8c\", 0.25, 0.25, 0.25], [\"Mn\", \"4a\", 0, 0, 0], [\"Sn\", \"4b\", 0.5, 0.5, 0.5]]}", "Neighbours: Ni has 4 Sn at 2.61 Å, 4 Mn at 2.61 Å and 6 Ni at 3.01 Å. Mn has 8 Ni at 2.61 Å and 6 Sn at 3.01 Å. Sn has 8 Ni at 2.61 Å and 6 Mn at 3.01 Å.", "PET-OMATPES | r²SCAN | Fm-3m | 13.66 | −0.278 | 10", "PET-OMat | PBE | Fm-3m | 13.79 | −0.177 | −7", "MACE-MPA-0 | PBE | Fm-3m | 13.95 | −0.174 | −4", "Each potential's energies are on its own scale. It relaxed the elements too, and the listed phases that were likeliest to compete: 17 compounds of other formulas. In PET-OMATPES the energy above these competing phases is 10 meV per atom, which is the height above the mixture.", "PET-MAD is left out, since it learned from calculations without spin. Given the above, the following numbers count as no result, and can be far off. PET-MAD gave a volume of 12.73 Å³ per atom, a formation energy of 0.183 eV per atom and a height of 357 meV per atom above the lowest mixture.", "In PET-OMATPES, the lowest mixture is 50% MnNi (from the Materials Project, space group Pm-3m) and 50% NiSn (space group P6_3/mmc), by atoms. In PET-OMat and MACE-MPA-0, it is 62% Ni₃Sn₂ (from the Materials Project, space group Pnma), 25% MnNi (from the Materials Project, space group Pm-3m) and 12% elemental Mn (space group I-43m), by atoms. In PET-MAD, it is 62% Ni₃Sn₂ (from the Materials Project, space group Pnma), 25% elemental Mn (space group I-43m) and 12% elemental Ni (space group Fm-3m), by atoms.", "Relaxing the crystal took 2 steps in PET-OMATPES (from PET-OMat's result), 2 steps in PET-OMat and 3 steps in MACE-MPA-0."]}, "run_times": {"this_calculation": ["The learned potentials MACE-MPA-0, PET-MAD, PET-OMat and PET-OMATPES, relaxation in each, 23 runs: from 16 s (2 atoms) to 50 s (56 atoms) on 4 vCPUs, summing to 10 min."]}}